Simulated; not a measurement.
{"formula": "CsPuH2Cl8", "space_group": "P-1", "property": "refractive index and optical absorption", "method": {"name": "r²SCAN+rVV10 by independent particles, moved to HSE06's gap, without excitons, local fields, phonons or spin–orbit coupling", "program": "dft", "known_error": "We have no test on magnets, and in our tests on 54 other crystals with direct gaps over 1.2 eV, it missed the refractive index measured below the gap by 3% on average."}, "notes": ["In a magnet one shift for all transitions is crude, and those within an ion's own shell, which colour many such crystals, are missing. With Pu, spin–orbit coupling could lower the edge by anything from almost nothing to about 1.2 eV, and no value from this spectrum is corrected for that. If p, d or f levels of Pu form a band edge, spin–orbit coupling mixes them, which can brighten a weak or forbidden transition, though not one that parity forbids. r²SCAN+rVV10 misplaces the f levels of Pu, so the transitions from or to them are unreliable.", "Spin–orbit coupling, which is left out, splits a partly filled f shell, and may change the gap and this spectrum markedly.", "The onsets share the error of HSE06's gap. We have no test on such magnets, and in our tests on four magnetic dioxides of actinides HSE06 missed the measured gap by 0.3 eV on average.", "The remaining notes are on the crystal's structure and ground state.", "A partly filled 5f shell has several states in r²SCAN, and a calculation can end in one that is up to 0.1 eV per atom above the lowest, with another gap and another ranking of the magnetic orders.", "r²SCAN puts the filled 5f levels of plutonium too high and the empty ones too low, so the real gap may be much wider than r²SCAN's, as it was by 1.5 to 2 eV in our tests of three dioxides.", "r²SCAN+rVV10 can choose the wrong magnetic order, or give one to a crystal that really has none."], "caution": "The crystal's structure or ground state is in some doubt; see the notes after the results.", "values": {"refractive_index_at_long_wavelengths": 1.85, "electronic_permittivity": 3.43, "refractive_index_at_589_nm": 1.95, "refractive_index_at_589_nm_by_polarisation": {"at 38° from a": 1.92, "at 40° from b": 1.95, "at 39° from c": 1.99}, "birefringence_at_long_wavelengths": 0.066, "birefringence_at_589_nm": 0.077, "abbe_number": null, "onset_of_direct_absorption_at_1_per_μm_eV": 2.69, "onset_above_band_gap_eV": 0.36, "onset_of_direct_absorption_at_10_per_μm_eV": 2.89, "direct_absorption_at_589_nm_per_μm": 0, "efficiency_of_an_ideal_solar_cell_0.5_μm_thick_by_direct_absorption_percent": 8.3}, "structure": {"cell": {"a": 6.428, "b": 6.322, "c": 8.139, "alpha": 81.75, "beta": 104.63, "gamma": 98.21}, "sites": [["Cs", "1a", 0, 0, 0], ["Pu", "1f", 0.5, 0, 0.5], ["H", "2i", 0.1723, 0.5973, 0.728], ["Cl", "2i", 0.2195, 0.548, 0.8925], ["Cl", "2i", 0.3248, 0.3156, 0.3302], ["Cl", "2i", 0.1339, 0.7776, 0.4536], ["Cl", "2i", 0.5491, 0.8898, 0.229]], "relaxed_in": "r²SCAN+rVV10", "starting_structure": "a calculated one from the Alexandria database"}, "ground_state": {"method": "r²SCAN+rVV10", "program": "dft", "energy_above_hull_meV_per_atom": 23, "magnetic_order": "antiferromagnetic", "kind_of_order_is_decided_in_this_method": false}, "notes_on_the_results": {"notes": ["Every transition is moved up by 1.11 eV, which makes the least direct gap 2.35 eV, as in HSE06. The band gap in HSE06 is 2.33 eV, and without phonons nothing is absorbed between the two.", "The transition across r²SCAN+rVV10's least direct gap is forbidden or nearly so: its Kane energy 2|p|²/m is under 0.01 eV. The first transition at that point whose mean Kane energy is 1 eV or more lies 2.95 eV higher.", "Direct absorption that is under 1 per μm, but can still matter in a thick piece, begins at the least direct gap of 2.35 eV.", "The polarisations' onsets lie close together: their spread, from where one reaches 1 per μm to where all do, is 0.07 eV.", "Up to 9 eV, the mean ε₂, smoothed by 0.1 eV, has 6 peaks, of which the lowest in energy and the most prominent are 1.6 at 3.0 eV, 4.3 at 5.2 eV, 2.2 at 6.4 eV and 2.9 at 7.1 eV.", "The mean index rises by 0.1412 from 656 to 486 nm, for an Abbe number of 6.8, which doesn't count, since the crystal absorbs at or near those wavelengths.", "Sunlight (AM1.5G) offers 8.5 mA/cm² above the band gap of 2.33 eV, of which a film 500 nm thick on a mirror, with no reflection at its front, absorbs 4.5. With only the radiative loss of a perfect absorber with that gap, a film's efficiency would be 8.3%.", "The remaining notes are on the crystal's structure and ground state.", "The crystal's relaxation moved far from the starting structure.", "The crystal's strongest bonds, judged by their lengths, formed layers before its relaxation, and now form a three-dimensional network.", "The ground state's moments on plutonium are the spins alone, without the orbital moments that spin–orbit coupling brings. The real moments on plutonium, and their order, may be quite different, or they may vanish.", "The magnetic order is undecided, since the lowest states are too close to rank with confidence.", "The gap depends on the order: in r²SCAN+rVV10 and on the same k-points, another state, with a net moment of 3.0 μB per formula unit, has a gap that is 0.08 eV narrower."]}, "run_times": {"this_property": ["HSE06 single point with band energies, 2 runs (24 atoms, 18 k-points, bands at 6 k-points, spin-polarised): 13 to 28 min each on 32 vCPUs (AMD EPYC).", "PBEsol+U single point, 2 runs (24 atoms, 6 k-points, spin-polarised): 23 s to 2.7 min each on 4 vCPUs (Intel Xeon).", "PBEsol+U search for the lowest filling of the orbitals (24 atoms, 6 k-points, spin-polarised, light settings): 3.3 min on 4 vCPUs (Intel Xeon).", "r²SCAN+rVV10 single point with independent-particle optics, 2 runs (24 atoms, 72 k-points, spin-polarised): 8.0 min (1 k-point for the optics, 61 empty bands) and 37 min (137 empty bands, k·p interpolation between the k-points) on 16 vCPUs (AMD EPYC).", "Together these used 35 vCPU-hours."]}}